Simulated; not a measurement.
{"formula": "Ca3Rh4Ge13", "space_group": "Pm-3n", "property": "orbital make-up of the electronic states", "method": {"name": "r²SCAN, with Löwdin's projections of the states", "program": "our DFT code", "known_error": "In our tests on 61 crystals, our DFT code and VASP agreed within 0.05 eV on a centre and 1 point on a share nine times in ten, but another choice of orbitals often changes a share by 10 to 60% of itself, and typically moves a centre by 0.1 eV, or by 0.3 for an early metal's d and 0.7 for a metal's p."}, "notes": ["Our DFT code projects the states on free atoms' orbitals, made orthogonal by Löwdin's method, and our own script averages over energy, so counts and shares are approximate.", "A shell's centre is the mean energy of the middle 80% of its filled states, over all its element's atoms, and its marks are the means around their 10% and 90% points. Its count includes its share of the bonds, so a formally empty shell has one too.", "Energies are from the Fermi level, and states are counted down to −12 eV, or −17 for Ge 4s and Ge 4p. A shell may have gaps between its marks, so its centre is a mean and needn't be a level. Weight in a distant band can pull a mark far out, and the centre too.", "Densities of states are of both spins, and are converged to about 5%, except beside narrow peaks and in dips. Those at the Fermi level are averaged over about 0.1 eV, so beside a steep edge they take in its tail.", "The rest of the states lies in shells that aren't named, such as most elements' outer s, or in no orbital, as between the atoms. Most metals' empty p shells aren't projected on, so their neighbours' counts and shares take in part of that weight.", "The empty d shell of Ca is projected on for the shares, and not for the counts.", "The d shell of Ca is wide enough to take in part of the neighbours' states, so its weight at the Fermi level can be too high."], "values": {"filled_shells": {"Rh 4d": {"electrons_per_atom": 8.4, "centre_eV": -3.3, "lower_mark_eV": -5.4, "upper_mark_eV": -1.6}, "Ge 4s": {"electrons_per_atom": 1.6, "centre_eV": -8.43, "lower_mark_eV": -11.2, "upper_mark_eV": -3.1}, "Ge 4p": {"electrons_per_atom": 2.7, "centre_eV": -3.43, "lower_mark_eV": -8.3, "upper_mark_eV": -0.8}}, "states_at_the_fermi_level_per_eV_per_atom": 0.38, "mean_states_per_eV_per_atom_in_ranges_from_the_fermi_level": {"−1.5 to 0 eV": 0.42, "−0.3 to 0 eV": 0.24, "0 to 0.3 eV": 0.41, "0 to 1.5 eV": 0.32}, "shares_at_the_fermi_level_percent": {"Ge 4p": 63, "Rh 4d": 14, "Ge 4s": 10, "Ca 3d": 9, "the rest": 5}, "states_at_the_fermi_level_per_eV_per_atom_of_its_element": {"Ca 3d": 0.22, "Rh 4d": 0.26, "Ge 4s": 0.061, "Ge 4p": 0.37}}, "structure": {"cell": {"a": 9.021}, "sites": [["Ca", "6c", 0.25, 0, 0.5], ["Rh", "8e", 0.25, 0.25, 0.25], ["Ge", "2a", 0, 0, 0], ["Ge", "24k", 0, 0.1439, 0.2969]], "relaxed_in": "r²SCAN", "starting_structure": "a calculated one from the Materials Project"}, "ground_state": {"method": "r²SCAN", "program": "our DFT code", "energy_above_hull_meV_per_atom": 89, "magnetic_order": "none"}, "notes_on_the_results": {"notes": ["Within 1.5 eV of the Fermi level the density of states, per eV and atom and averaged over about 0.1 eV, is highest (0.71) at −1.40 eV. It stays above half of that from −2.53 to −0.43 eV, which reaches beyond those 1.5 eV. Within 1.5 eV of the Fermi level it is lowest (0.19) at −0.25 eV."]}, "run_times": {"this_property": ["Our DFT code, r²SCAN single point with density of states, 2 runs (40 atoms, 4×4×4 k-mesh, 8×8×8 k-mesh for the density of states): 94 s to 2.1 min each on 16 vCPUs (AMD EPYC).", "Of these, the runs added for the analysis of the shells (methods run: r²SCAN) used 25 vCPU-minutes.", "Of these, the runs added for the analysis of the Fermi level (methods run: r²SCAN) used 33 vCPU-minutes.", "A calculation may also rest on runs that weren't added for it."]}}